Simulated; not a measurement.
{"formula": "Ca3NiAg", "space_group": "P2_1/m", "property": "surface energy and work function", "of": {"face": "(1 0 -1)", "termination": "CaAg, with Ca at 0.58 Å beneath it as cut"}, "method": {"name": "r²SCAN on a slab", "program": "dft", "known_error": "In our r²SCAN tests on four faces of Fe and Ni, work functions were 0.25 to 1.0 eV too low, and Fe's mean surface energy matched measurement; other magnets' are untested."}, "notes": ["The slab was started in the crystal's magnetic order, and no other was tried at the face.", "The surface stress is rough: in our test on one face of a metal, it went from 0.8 to 1.9 N/m with the mesh and the thickness.", "The cut breaks 15.1 Ca–Ag (3.16 to 3.36 Å) and 5.0 Ca–Ca (3.75 Å) bonds per nm², for the two new faces together.", "The slab is bare and stoichiometric. A learned potential (PET-OMat) chose its cut and starting positions, from which r²SCAN relaxed it. A reconstruction may have been missed, and no other thickness was tried."], "caution": "The crystal's structure or ground state is in some doubt; see the notes after the results.", "values": {"surface_energy_J_per_m2": 0.63, "work_function_eV": 3.01, "tensile_surface_stress_averaged_over_directions_N_per_m": -0.1, "outer_atoms_move_out_from_slab_middle_A": {"Ca": -0.07, "Ag": -0.18}}, "structure": {"cell": {"a": 8.08, "b": 4.16, "c": 8.536, "beta": 110.14}, "sites": [["Ca", "2e", 0.0815, 0.25, 0.2382], ["Ca", "2e", 0.3021, 0.25, 0.9165], ["Ca", "2e", 0.6592, 0.25, 0.4154], ["Ni", "2e", 0.0411, 0.25, 0.5581], ["Ag", "2e", 0.6409, 0.25, 0.8022]], "relaxed_in": "r²SCAN", "starting_structure": "a calculated one from the Alexandria database", "slab": {"atoms": 20, "thickness_A": 13.6, "surface_cell": {"a": 4.16, "b": 9.52, "gamma": 90.0}}}, "ground_state": {"method": "r²SCAN", "program": "dft", "energy_above_hull_meV_per_atom": 27, "magnetic_order": "antiferromagnetic", "kind_of_order_is_decided_in_this_method": false}, "notes_on_the_results": {"notes": ["The remaining notes are on the crystal's structure and ground state.", "The magnetic order is undecided, since the lowest states are too close to rank with confidence. DFT often gives a metal weak moments that the real one lacks, so this one's may not be real."]}, "run_times": {"this_property": ["The learned potential PET-OMat, first guess at the structure, which DFT may not use (20 atoms): 13 s on 4 vCPUs (AMD EPYC).", "The learned potential PET-OMat, screening and relaxations of candidate slabs, 4 runs (at most 96 atoms): from 43 s (1 face) to 4.8 min (14 faces) on 16 vCPUs, summing to 7.3 min.", "r²SCAN relaxation in a fixed cell, 4 runs (spin-polarised, cell with vacuum): from 3.9 min (20 atoms, 36 k-points, 4 steps) to 7.6 min (40 atoms, 27 k-points, 4 steps) on 16 vCPUs (Intel Xeon), summing to 23 min.", "r²SCAN single point, 6 runs (spin-polarised): from 4.0 min (20 atoms, 390 k-points) to 12 min (40 atoms, 52 k-points, cell with vacuum) on 16 vCPUs (Intel Xeon), summing to 48 min.", "Together these used 21 vCPU-hours.", "These runs were for 3 cuts of its faces together."]}}